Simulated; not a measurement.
{"title": "H₂O(g) → OH* + H*, at two neighbouring top atoms (bare C and bare C) on otherwise H-covered diamond(111)", "sort": "dissociative adsorption", "process": "epitaxy on diamond from the vapour, or its doping, pretreatment or contamination", "equation": "H₂O(g) → OH* + H*", "surface": "H-covered diamond(111): unreconstructed. Each dangling bond bears H, except at the reacting site. The site is two neighbouring top atoms (C and C), which are bare. What it costs to uncover a site isn't counted. In the equation, * marks a group on the surface.", "molecules": ["water"], "series": [{"series": "dissociative adsorption, as the crystal changes (reaction: H₂O(g) → OH* + H*; face: (111); cover of the other sites: H; site: two neighbouring top atoms)", "what_changes": "the crystal", "here": "diamond, at two neighbouring top atoms (bare C and bare C)"}, {"series": "dissociative adsorption, as the reaction changes (crystal: diamond; face: (111); cover of the other sites: H; at two neighbouring top atoms (bare C and bare C))", "what_changes": "the reaction", "here": "H₂O(g) → OH* + H*"}, {"series": "dissociative adsorption, as the face changes (reaction: H₂O(g) → OH* + H*; crystal: diamond; cover of the other sites: H)", "what_changes": "the face", "here": "(111), at two neighbouring top atoms (bare C and bare C)"}], "method": {"slab": "The slab has 6 atomic layers, and was built at the bulk's r²SCAN+rVV10 lattice constants. Its lowest two layers are held, as is the underside's ending of H. The top's reconstruction and cover were chosen, and weren't tested against others. For this record DFT relaxed all but the 48 held atoms of the slab's 126 (C₉₆H₃₀), in a periodic cell of 10.06 by 10.06 Å at 120° (0.88 nm²) that is 22.5 Å high.", "dft": "Plane-wave PAW DFT in our DFT code, with a cutoff of 540 eV (around which the plane waves fade out), a 2×2 mesh of k-points shifted from Γ by 0.5 and 0.5 of a step, Gaussian smearing of 0.02 eV and a dipole correction. Each gas is one molecule in a box, at the same cutoff. Structures were converged on r²SCAN+rVV10's own forces, to 0.03 eV/Å unless a doubt says otherwise, by our optimiser, in which a learned potential only chooses the next point. Each energy is then a single point with a search for lower electronic states, magnetic ones included. The values in HSE06-D3(BJ), rev-vdW-DF2 and RPBE are such single points on r²SCAN+rVV10's structures, and not those methods' own minima or saddles. RPBE has no dispersion term, so can put a state that dispersion binds, as it does a large adsorbed molecule, far too high.", "search": "Paths were searched with the potential PET-MAD (PET-MAD-S 1.6, learned from r²SCAN without spin), with D3(BJ) added. From 2 choices of reacting atoms it relaxed 98 poses with the bonds half made, tried to climb from 4 of them to saddles, and drove the bonds from 10 other starts, and found 14 paths, repeats included. One of the lowest paths was then tried in DFT. Each saddle has a negative curvature in DFT, and was followed down on both sides. A lower path, or another reaction altogether, may exist. Any barrier between the gas and the path's start wasn't searched for in DFT.", "zero_point_terms": "They are harmonic, from the vibrations of 10 atoms at and around the reacting bonds, with all the others held. Each is for r²SCAN+rVV10's own states, and needn't suit a method whose value is between others.", "warnings": "The optimiser's points go through the program's interface for dynamics, which can warn of a trajectory's energy whenever the search jumps to an unrelated structure. A real change of electronic state at a given structure shows against its single point, and is then listed as a doubt."}, "known_errors": ["This sort of step missed our check against measurements. Against 3 measured activation energies of hydrides' and HCl's sticking on Si(001) and Ge(001), with zero-point terms added and the lowest of our mechanisms for each, r²SCAN+rVV10 was off by 0.33 eV on average (98% of their mean size), and too low in each. On the same structures the error was 0.26 eV (77%) in HSE06-D3(BJ), 0.21 eV (62%) in rev-vdW-DF2, 0.19 eV (57%) in RPBE. An apparent activation energy of sticking is only a rough measure of the saddle's energy from the gas.", "In 94 random steps of this kind, a second search with two to four times the tries found a path more than 0.1 eV lower, or one with no barrier, in 6, where barriers averaged 1.0 eV. Six slower ones hadn't ended, and neither search can find a mechanism that wasn't among its routes.", "On our structures, mostly of non-metals, VASP's single points repeated 133 of r²SCAN+rVV10's barriers to 0.008 eV on average (1% of their mean size), and 159 reaction energies to 0.012 eV (1%). A finer k-mesh moved such values by under 0.01 eV on average (under 1%), and by 0.17 eV at most.", "Energies are electronic ones, extrapolated to no smearing, with no zero-point, thermal or entropy terms and no spin–orbit coupling. They hold for this slab and coverage, and the slab's size wasn't varied for this case."], "doubts": ["Some of these results are doubtful; see the notes after them."], "reacting_bonds": {"site_and_mechanism": "OH goes to a surface C atom and H to the other", "bonds_to_form": ["O127–C6", "H128–C1"], "bonds_to_break": ["O127–H128"]}, "outcome": "One saddle was found on the path.", "values": [{"quantity": "barrier", "definition": "The energy of the saddle less that of the path's start.", "eV": {"r²SCAN+rVV10": 0.56, "HSE06-D3(BJ)": 0.72, "rev-vdW-DF2": 0.28, "RPBE": 0.39}, "agreement": "The slab's 3 methods with dispersion span 0.44 eV, or 79% of r²SCAN+rVV10's value.", "zero_point_term_to_add_eV": {"r²SCAN+rVV10": -0.07}}, {"quantity": "saddle's energy from the gas", "definition": "The energy of the saddle less that of the reactants apart. It's negative where the saddle lies below the gas's level.", "eV": {"r²SCAN+rVV10": 0.22, "HSE06-D3(BJ)": 0.42, "rev-vdW-DF2": -0.06, "RPBE": 0.31}, "agreement": "The slab's 3 methods with dispersion disagree on the sign, and span 0.48 eV, or 218% of r²SCAN+rVV10's value. RPBE, without dispersion, has the same sign as r²SCAN+rVV10.", "zero_point_term_to_add_eV": {"r²SCAN+rVV10": -0.02}}, {"quantity": "reverse barrier", "definition": "The energy of the saddle less that of the path's end.", "eV": {"r²SCAN+rVV10": 3.5, "HSE06-D3(BJ)": 3.82, "rev-vdW-DF2": 3.38, "RPBE": 3.01}, "agreement": "The slab's 3 methods with dispersion span 0.44 eV, or 13% of r²SCAN+rVV10's value.", "zero_point_term_to_add_eV": {"r²SCAN+rVV10": -0.23}}, {"quantity": "adsorption energy", "definition": "The energy of the path's start less that of the reactants apart. It's negative where the gas binds, before it reacts. Only places near the reacting sites were searched.", "eV": {"r²SCAN+rVV10": -0.34, "HSE06-D3(BJ)": -0.3, "rev-vdW-DF2": -0.34, "RPBE": -0.08}, "agreement": "The slab's 3 methods with dispersion agree on the sign, and span 0.04 eV, or 12% of r²SCAN+rVV10's value. RPBE, without dispersion, has the same sign as r²SCAN+rVV10.", "zero_point_term_to_add_eV": {"r²SCAN+rVV10": 0.05}}, {"quantity": "reaction energy", "definition": "The energy of the path's end less that of the reactants apart. It's negative where the step releases energy. The product is the minimum in which this path ends, and may not be the lowest.", "eV": {"r²SCAN+rVV10": -3.28, "HSE06-D3(BJ)": -3.41, "rev-vdW-DF2": -3.44, "RPBE": -2.7}, "agreement": "The slab's 3 methods with dispersion agree on the sign, and span 0.16 eV, or 5% of r²SCAN+rVV10's value. RPBE, without dispersion, has the same sign as r²SCAN+rVV10.", "zero_point_term_to_add_eV": {"r²SCAN+rVV10": 0.2}}], "rate_constants": {"about": "log₁₀ of rates in s⁻¹ over one saddle at one site, by harmonic transition-state theory. Each takes its method's energies, and r²SCAN+rVV10's quantum vibrations of the atoms that the zero-point terms cover, with those under 50 cm⁻¹ raised to that. The spread is that of the methods with dispersion. It isn't the whole error, since tunnelling, other paths, anharmonic motion and the other atoms' entropy are left out. None is given where a barrier is too low for the theory, or from a molecule that the method binds by under 3kT. They haven't been checked against measurements, and aren't rates of growth or etching.", "tables": [{"of": "From the gas over the saddle. It's for a free site and an ideal gas at 1 Torr, and holds while adsorbed molecules mostly desorb again. None is given where they would mostly fill the site.", "rates": [{"celsius": 700, "log10_per_second": {"r²SCAN+rVV10": 2.3, "HSE06-D3(BJ)": 1.2, "rev-vdW-DF2": 3.7, "RPBE": 1.8}, "spread_in_decades": 2.5}, {"celsius": 900, "log10_per_second": {"r²SCAN+rVV10": 2.5, "HSE06-D3(BJ)": 1.7, "rev-vdW-DF2": 3.7, "RPBE": 2.1}, "spread_in_decades": 2.0}, {"celsius": 1100, "log10_per_second": {"r²SCAN+rVV10": 2.7, "HSE06-D3(BJ)": 2.0, "rev-vdW-DF2": 3.8, "RPBE": 2.4}, "spread_in_decades": 1.8}]}, {"of": "From the path's start over the saddle. The molecule can desorb instead, so this doesn't rank gases by how readily they react.", "rates": [{"celsius": 700, "log10_per_second": {"r²SCAN+rVV10": 9.4, "HSE06-D3(BJ)": 8.6, "rev-vdW-DF2": 10.9, "RPBE": null}, "spread_in_decades": 2.3}]}, {"of": "Backwards from the path's end over the saddle.", "rates": [{"celsius": 700, "log10_per_second": {"r²SCAN+rVV10": -2.3, "HSE06-D3(BJ)": -4.0, "rev-vdW-DF2": -1.7, "RPBE": 0.2}, "spread_in_decades": 2.3}, {"celsius": 900, "log10_per_second": {"r²SCAN+rVV10": 0.7, "HSE06-D3(BJ)": -0.7, "rev-vdW-DF2": 1.2, "RPBE": 2.8}, "spread_in_decades": 1.9}, {"celsius": 1100, "log10_per_second": {"r²SCAN+rVV10": 2.8, "HSE06-D3(BJ)": 1.6, "rev-vdW-DF2": 3.3, "RPBE": 4.6}, "spread_in_decades": 1.7}]}]}, "notes": ["rev-vdW-DF2's values are less sure, since the program warned of the path's start (changed order).", "RPBE's values are less sure, since the program warned of the path's start (changed order)."], "states": {"about": "All of these are r²SCAN+rVV10's, unless a key names another method. An atom's number is its place in the cell, and a bonded neighbour is any atom within about 1.3 times the sum of the covalent radii, which at a saddle can be a mere contact. Energies count from the surface before the step, with any arriving gas far away. An imaginary wavenumber is from DFT's curvature along a direction that the optimiser's model gave, so its size is a lower limit. Stiff vibrations are the harmonic ones above 1300 cm⁻¹, of the atoms around the reacting bonds alone. Atoms' moments are Hirshfeld's. A slab's gap and edges are those of the whole thin slab at its k-points, surface states and underside included, so they aren't the material's own. Those points omit Γ, so they can overstate even the slab's gap, and serve only to compare states. Where a molecule has no bound empty level, its LUMO is a state of its box. The dipole is the whole cell's, and is positive where its positive end is on top.", "in_order": [{"state": "the surface before the step", "is": "a minimum", "bonded_neighbours_Å": {"C1": "C17 1.50, C29 1.50, C18 1.50", "C6": "C22 1.50, C23 1.50, C18 1.50"}, "bader_charges_e": {"C1": -0.09, "C6": -0.09}, "moments_muB": {"cell": 2.0, "C1": 0.61, "C6": 0.61}, "gap_eV": {"r²SCAN+rVV10": 2.11, "HSE06-D3(BJ)": 2.77}, "band_edges_from_the_vacuum_eV": {"r²SCAN+rVV10": {"highest_filled": -3.97, "lowest_empty": -1.86}, "HSE06-D3(BJ)": {"highest_filled": -4.33, "lowest_empty": -1.55}}, "dipole_e_Å": -0.19}, {"state": "the arriving gas", "is": "a molecule of H₂O", "lengths_Å": {"O127–H128": 0.96}, "stiff_vibrations_per_cm": [1642, 3812, 3915], "bonded_neighbours_Å": {"O127": "H128 0.96, H129 0.96", "H128": "O127 0.96"}, "bader_charges_e": {"O127": -1.14, "H128": 0.57}, "homo_lumo_gap_eV": {"r²SCAN+rVV10": 7.22, "HSE06-D3(BJ)": 7.97}}, {"state": "the path's start", "is": "a minimum", "energy_eV": -0.34, "lengths_Å": {"O127–C6": 3.92, "H128–C1": 1.97, "O127–H128": 0.98}, "stiff_vibrations_per_cm": [1631, 3382, 3842], "bonded_neighbours_Å": {"C1": "C17 1.50, C18 1.50, C29 1.50", "C6": "C22 1.50, C23 1.50, C18 1.50", "O127": "H129 0.96, H128 0.98", "H128": "O127 0.98"}, "bader_charges_e": {"C1": -0.12, "C6": -0.09, "O127": -1.16, "H128": 0.55, "sum over the atoms from the gas": -0.05}, "moments_muB": {"cell": 2.0, "C6": 0.6, "C1": 0.53}, "gap_eV": {"r²SCAN+rVV10": 1.74, "HSE06-D3(BJ)": 2.42}, "dipole_e_Å": -0.41}, {"state": "the saddle", "is": "a saddle", "energy_eV": 0.22, "lengths_Å": {"O127–C6": 3.46, "H128–C1": 1.17, "O127–H128": 1.52}, "angles_deg": {"H128–O127–C6": 51, "O127–H128–C1": 166}, "imaginary_wavenumber_per_cm": 130, "stiff_vibrations_per_cm": [1338, 1888, 3756], "bonded_neighbours_Å": {"C1": "H128 1.17, C18 1.52, C17 1.52, C29 1.52", "C6": "C18 1.48, C22 1.49, C23 1.49", "O127": "H129 0.97", "H128": "C1 1.17"}, "bader_charges_e": {"C1": -0.08, "C6": -0.08, "O127": -0.93, "H128": 0.22, "sum over the atoms from the gas": -0.19}, "moments_muB": {"cell": 0.0, "O127": -0.47, "C6": 0.45}, "gap_eV": {"r²SCAN+rVV10": 0.62, "HSE06-D3(BJ)": 1.08}, "dipole_e_Å": -0.61}, {"state": "the path's end", "is": "a minimum", "energy_eV": -3.28, "lengths_Å": {"O127–C6": 1.44, "H128–C1": 1.1, "O127–H128": 2.47}, "stiff_vibrations_per_cm": [1318, 1326, 1342, 2983, 3799], "bonded_neighbours_Å": {"C1": "H128 1.10, C29 1.53, C17 1.53, C18 1.53", "C6": "O127 1.44, C18 1.54, C22 1.54, C23 1.54", "O127": "H129 0.96, C6 1.44", "H128": "C1 1.10"}, "bader_charges_e": {"C1": 0.02, "C6": 0.48, "O127": -1.12, "H128": -0.01, "sum over the atoms from the gas": -0.58}, "gap_eV": {"r²SCAN+rVV10": 3.39, "HSE06-D3(BJ)": 3.8}, "dipole_e_Å": -0.12}]}, "structures": {"about": "Positions in Å of the reacting groups and the atoms that hold them, with the vacuum along +z. The slab is periodic in its plane, so two bonded atoms may be printed a cell apart. The minima and saddles are r²SCAN+rVV10's.", "the path's start": "C1 1.26 0.72 11.58; C6 2.52 2.91 11.59; C17 0.00 1.45 11.21; C18 2.51 1.45 11.23; C22 1.26 3.63 11.21; C23 3.77 3.63 11.21; C29 1.26 -0.72 11.20; O127 1.15 0.70 14.52; H128 1.22 0.72 13.55; H129 1.66 1.46 14.81", "the saddle": "C1 1.26 0.73 11.66; C6 2.52 2.90 11.54; C17 0.00 1.45 11.19; C18 2.51 1.45 11.23; C22 1.26 3.63 11.21; C23 3.77 3.63 11.21; C29 1.26 -0.72 11.20; O127 1.27 1.20 14.29; H128 1.27 0.78 12.83; H129 1.92 1.91 14.33", "the path's end": "C1 1.25 0.72 11.68; C6 2.52 2.90 11.70; C17 0.00 1.45 11.19; C18 2.52 1.45 11.20; C22 1.25 3.63 11.20; C23 3.78 3.63 11.20; C29 1.26 -0.73 11.19; O127 2.52 2.81 13.13; H128 1.25 0.72 12.78; H129 2.50 3.71 13.48"}, "notes_on_the_results": {"doubts": ["The total spin changes between the path's start and the saddle. The crossing between the spin states wasn't calculated, and may lie higher or slow the step.", "The single point of the surface before the step has a force of 0.12 eV/Å, where the run that made its structure had 0.01.", "The program warned of the electronic state or energy of the surface before the step (changed order).", "The single point of the path's start has a force of 0.14 eV/Å, where the run that made its structure had 0.02."]}, "run_times": ["relaxations with the learned potential PET-MAD and D3(BJ) (126 atoms): 56 s on 8 vCPUs (AMD EPYC).", "r²SCAN+rVV10 relaxation in our DFT code, with the learned potential PET-MAD choosing the steps, 7 runs (126 to 129 atoms): 76 to 816 s each on 16 vCPUs (AMD EPYC, Intel Xeon, Intel Xeon 6975P-C, Intel Xeon Platinum 8259CL).", "r²SCAN+rVV10 single point in our DFT code, with a search for lower electronic states, 10 runs (126 to 129 atoms): 112 to 321 s each on 16 vCPUs (AMD EPYC, AMD EPYC 9755, Intel Xeon, Intel Xeon 6975P-C).", "search for the step's paths with the learned potential PET-MAD and D3(BJ) (129 atoms): 2,056 s on 16 vCPUs (Intel Xeon).", "r²SCAN+rVV10 relaxation of a molecule in our DFT code, with the learned potential PET-MAD choosing the steps (3 atoms): 17 s on 8 vCPUs (AMD EPYC).", "r²SCAN+rVV10 single point of a molecule in our DFT code, with a search for lower electronic states (3 atoms): 13 s on 8 vCPUs (AMD EPYC).", "r²SCAN+rVV10 search for saddles and their ends in our DFT code, with the learned potential PET-MAD choosing the steps (129 atoms): 1,413 s on 16 vCPUs (AMD EPYC).", "rev-vdW-DF2 single point of a molecule in our DFT code, with a search for lower electronic states (3 atoms): 9 s on 8 vCPUs (AMD EPYC).", "RPBE single point of a molecule in our DFT code, with a search for lower electronic states (3 atoms): 5 s on 8 vCPUs (AMD EPYC).", "HSE06-D3(BJ) single point of a molecule in our DFT code, with a search for lower electronic states (3 atoms): 10 s on 8 vCPUs (AMD EPYC).", "rev-vdW-DF2 single point in our DFT code, with a search for lower electronic states (126 atoms): 95 s on 16 vCPUs (AMD EPYC).", "RPBE single point in our DFT code, with a search for lower electronic states (126 atoms): 128 s on 16 vCPUs (Intel Xeon).", "HSE06-D3(BJ) single point in our DFT code, with a search for lower electronic states (126 atoms): 21 s on one H100.", "rev-vdW-DF2 single points on 3 structures in our DFT code, with a search for lower electronic states (129 atoms): 270 s on 16 vCPUs (AMD EPYC).", "RPBE single points on 3 structures in our DFT code, with a search for lower electronic states (129 atoms): 168 s on 16 vCPUs (AMD EPYC).", "HSE06-D3(BJ) single points on 3 structures in our DFT code, with a search for lower electronic states (129 atoms): 48 s on one H100.", "r²SCAN+rVV10 force constants by finite differences in our DFT code, 4 runs (126 to 129 atoms): 332 to 1,885 s each on 16 vCPUs (AMD EPYC, AMD EPYC 9755, Intel Xeon).", "r²SCAN+rVV10 force constants by finite differences in our DFT code (3 atoms): 33 s on 8 vCPUs (AMD EPYC)."]}